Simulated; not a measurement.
{"formula": "BaBiBS4", "space_group": "P2_1/m", "property": "effective masses", "method": {"name": "r²SCAN without spin–orbit coupling or phonons, as the bare bands' conductivity masses, averaged over each edge's carriers at 300 K", "program": "The DFT code and BoltzTraP2 26.3.1", "known_error": "Without spin–orbit coupling, masses in compounds of Tl, Pb, Bi, Po or At can be far off, and in our tests on two lead chalcogenides were about four times the measured ones or more."}, "notes": ["A carrier's mass is the harmonic mean over directions.", "The distance to the next band is the least at one k-point, among the states within 0.1 eV of the edge.", "Spin–orbit coupling on its heavy atoms can change the masses markedly.", "Coordinates of k are in the reciprocal axes of the conventional cell.", "The remaining notes are on the crystal's structure and ground state.", "Without spin–orbit coupling, the gap in r²SCAN of a compound of Pb, Bi or Po can be far wider than the real one, as it is in PbTe and Bi₂Te₃.", "With spin–orbit coupling a gap in r²SCAN is usually too narrow, so it needn't be nearer the real one than the gap without."], "caution": "Some of these results are doubtful; see the notes after them.", "values": {"electron_mass_mₑ": 0.64, "electron_masses_by_direction_mₑ": {"along b": 0.3, "at 3° from [101]": 1.0, "at 19° from [10−1]": 2.9}, "electron_density_of_states_mass_mₑ": 1.5, "effective_density_of_conduction_states_at_300_K_per_cm3": 4.7e+19, "conduction_bottom_at": "near k = (0.02, 0.38, −0.47)", "distance_to_the_next_conduction_band_eV": 0.21, "hole_mass_mₑ": 1.4, "hole_masses_by_direction_mₑ": {"along b": 0.75, "at 3° from [101]": 2.1, "at 14° from [10−1]": 3.6}, "hole_density_of_states_mass_mₑ": 2.3, "effective_density_of_valence_states_at_300_K_per_cm3": 8.9e+19, "valence_top_at": "zone-boundary point k = (0.5, 0, −0.5)", "distance_to_the_next_valence_band_eV": 0.12}, "structure": {"cell": {"a": 6.361, "b": 6.455, "c": 8.37, "beta": 108.53}, "sites": [["Ba", "2e", 0.2106, 0.25, 0.4291], ["Bi", "2e", 0.2635, 0.25, 0.9631], ["B", "2e", 0.7123, 0.25, 0.8102], ["S", "2e", 0.8904, 0.25, 0.0485], ["S", "2e", 0.8993, 0.25, 0.6635], ["S", "4f", 0.4798, 0.5119, 0.2347]], "relaxed_in": "r²SCAN", "starting_structure": "a calculated one from the Alexandria database"}, "ground_state": {"method": "r²SCAN", "program": "dft", "energy_above_hull_meV_per_atom": 45, "magnetic_order": "none"}, "notes_on_the_results": {"notes": ["HSE06 puts the valence top near k = (0.26, 0.2, 0.18), so the holes' masses may differ from these.", "The remaining notes are on the crystal's structure and ground state.", "The crystal lies 45 meV per atom above another structure of this formula, a measured one (COD 4316058) in space group C2/m."]}, "run_times": {"this_property": ["r²SCAN single point with band energies, 6 runs (14 atoms, 30 k-points): from 8 s (bands at 55 k-points) to 20 s (bands at 320 k-points) on 16 vCPUs (AMD EPYC), summing to 85 s.", "r²SCAN single point with band energies (14 atoms, 30 k-points, bands at 1 k-point): 10 s on 4 vCPUs (AMD EPYC).", "BoltzTraP2, band interpolation and Boltzmann transport (14 atoms, 5 bands, 811 irreducible k-points): 26 s on 4 vCPUs (AMD EPYC).", "Together these used 25 vCPU-minutes."]}}